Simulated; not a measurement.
{"formula": "SrMnGa3", "space_group": "Pm-3m", "property": "relaxed structure and formation energy", "method": {"name": "r²SCAN", "program": "dft", "known_error": "On magnetic metals in our tests, it missed measured formation enthalpies by 0.08 eV per atom and volumes by 2% on average. Its competing phases and elements may have used any of our builds. Put on one zero, their energies agreed within 0.13 meV per atom in nine of ten, but about one magnetic run in fifty ended in another state."}, "notes": ["A learned potential took the relaxation's first steps, and DFT finished it. No distortion of lower symmetry was looked for, except any that an order of spins or orbitals brings, so the crystal may be unstable against one.", "The hull is built from a list of measured and predicted phases of these elements, in the same method. Most of those were relaxed by a learned potential and then loosely by DFT, which in a few left the potential's cell as it was.", "In our tests the cohesive energies of 22 transition metals missed by 0.4 eV per atom on average, and a compound carries its elements' errors in proportion.", "The states at the Fermi level are averaged over about 0.1 eV.", "Our list of phases has no other structure of this formula, so none was compared.", "r²SCAN can give a metal moments that are too large, or that the real one lacks, and can choose the wrong order."], "values": {"formation_energy_eV_per_atom": -0.352, "energy_above_hull_meV_per_atom": 103, "cohesive_energy_eV_per_atom": 3.06, "band_gap_eV": 0.0, "states_at_fermi_level_per_eV_per_atom": 0.07, "unenhanced_sommerfeld_coefficient_mJ_per_K2_per_mol_of_atoms": 0.15, "density_g_per_cm3": 5.52, "volume_Å3_per_atom": 21.16, "magnetic_order": "antiferromagnetic", "kind_of_order_is_decided_in_this_method": true, "net_moment_μB_per_formula_unit": 0.0, "dimensions_of_bonding": 3, "is_polar": false, "nearest_neighbours_Å": {"Mn–Ga": 2.36, "Sr–Ga": 3.34}, "neighbours": {"Sr": "12 Ga at 3.34 Å [cuboctahedron]", "Mn": "6 Ga at 2.36 Å [octahedron]", "Ga": "2 Mn at 2.36 Å (180° apart), 4 Sr at 3.34 Å and 8 Ga at 3.34 Å"}, "lowest_mixture_of_other_formulas": [{"formula": "SrGa2", "space_group": "P6/mmm", "share_of_atoms": 0.6, "formation_energy_eV_per_atom": -0.602, "structure_is_from": "the Materials Project"}, {"formula": "MnGa", "space_group": "P4/mmm", "share_of_atoms": 0.4, "formation_energy_eV_per_atom": -0.236, "structure_is_from": "the Materials Project"}], "energy_above_that_mixture_meV_per_atom": 103}, "structure": {"cell": {"a": 4.73}, "sites": [["Sr", "1a", 0, 0, 0], ["Mn", "1b", 0.5, 0.5, 0.5], ["Ga", "3c", 0, 0.5, 0.5]], "relaxed_in": "r²SCAN", "before_relaxation": {"source": "a calculated one from the Alexandria database", "space_group": "Pm-3m", "cell": {"a": 4.697}, "sites": [["Sr", "1a", 0, 0, 0], ["Mn", "1b", 0.5, 0.5, 0.5], ["Ga", "3c", 0, 0.5, 0.5]]}}, "notes_on_the_results": {"notes": ["The formation energy is relative to fcc Sr (ferromagnetic in r²SCAN, unlike the real metal; the moments lower that metal by about 8 meV per Sr atom), antiferromagnetic δ-Mn (lower in r²SCAN than its usual form) and α-Ga.", "It has no gap, as the valence and conduction bands overlap, by at least 0.22 eV."]}, "run_times": {"relaxation_and_ground_state": ["The learned potential PET-OMat, first guess at the structure, which DFT may not use (5 atoms): 9 s on 4 vCPUs (AMD EPYC).", "r²SCAN single point, 13 runs: from 3 s (5 atoms, 500 k-points, light settings) to 9 s (10 atoms, 250 k-points, spin-polarised, light settings) on 4 vCPUs (AMD EPYC), summing to 78 s.", "r²SCAN relaxation, 3 runs (spin-polarised, 4 steps): from 8 s (5 atoms, 500 k-points) to 14 s (10 atoms, 5×5×5 k-mesh) on 4 vCPUs, summing to 30 s.", "r²SCAN relaxation (10 atoms, 6×6×6 k-mesh, spin-polarised, 2 steps): 7 s on 16 vCPUs (Intel Xeon).", "r²SCAN single point with band energies, 3 runs (10 atoms, 6×6×6 k-mesh, spin-polarised): from 12 s (bands at 30 k-points) to 20 s (bands at 17 k-points) on 4 vCPUs, summing to 49 s.", "r²SCAN single point with band energies (10 atoms, 6×6×6 k-mesh, bands at 135 k-points, spin-polarised): 27 s on 16 vCPUs (Intel Xeon).", "Together these used 20 vCPU-minutes."]}}